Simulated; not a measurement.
{"formula": "BiZnFeO5", "space_group": "P2_1/c", "property": "Bader charges", "method": {"name": "r²SCAN+U (U = 2.5 eV on Fe), with Bader's analysis of the density", "program": "our DFT code", "known_error": "In our tests on over 100 crystals, our DFT code's and VASP's mean charges of an element differed by 0.01 e in the median, and by about 0.3 e at most, in perchlorates, where our DFT code's match a calculation with all the electrons."}, "notes": ["A Bader charge is not an oxidation state: in a salt it's usually smaller, and in an alloy it also counts how the atoms share the space.", "Our own script averages the atoms' charges, and gives any maximum of the density on a bond between two like atoms of a non-metal or metalloid to those atoms.", "The values leave out spin–orbit coupling.", "The remaining notes are on the crystal's structure and ground state.", "In our tests on oxides, the gap in r²SCAN with a U missed measured ones by 0.5 eV on average, and was about as often too wide as too narrow.", "r²SCAN+U can choose the wrong magnetic order, or give one to a crystal that really has none."], "caution": "The crystal's structure or ground state is in some doubt; see the notes after the results.", "structure": {"cell": {"a": 5.119, "b": 10.457, "c": 8.46, "beta": 102.77}, "sites": [["Bi", "4e", 0.0403, 0.0971, 0.1582], ["Zn", "4e", 0.4836, 0.1324, 0.8537], ["Fe", "4e", 0.1007, 0.6173, 0.9236], ["O", "4e", 0.1148, 0.5543, 0.1379], ["O", "4e", 0.2067, 0.2212, 0.6956], ["O", "4e", 0.2212, 0.0504, 0.9624], ["O", "4e", 0.2678, 0.7174, 0.4707], ["O", "4e", 0.3092, 0.5427, 0.782]], "relaxed_in": "r²SCAN+U (U = 2.5 eV on Fe)", "starting_structure": "a calculated one from the Materials Project"}, "values": {"mean_charges_e": {"Bi": 2.59, "Zn": 1.39, "Fe": 1.9, "O": -1.18}, "mean_basin_volumes_Å3": {"Bi": 13.6, "Zn": 10.7, "Fe": 9.2, "O": 15.3}}, "ground_state": {"method": "r²SCAN+U", "program": "our DFT code", "energy_above_hull_meV_per_atom": 97, "magnetic_order": "antiferromagnetic"}, "notes_on_the_results": {"notes": ["The remaining notes are on the crystal's structure and ground state.", "The ground state's band edges weren't searched for again with spin–orbit coupling, so its gap with that may be too wide."]}, "run_times": {"this_property": ["Our DFT code, r²SCAN+U single point with Bader charges (32 atoms, 108 k-points, spin-polarised): 2.4 min on 16 vCPUs (Intel Xeon)."]}}